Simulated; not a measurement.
{"material": "amorphous Zr₅₄Nb₄₆", "nominal_atomic_percent": {"Nb": 46.0, "Zr": 54.0}, "how_its_cells_were_made": "The learned potential PET-MAD-S 1.6 cooled 6 melts of about 100 atoms (starting temperature 2000 to 2200 K) at 16 to 150 K/ps, with its pressure corrected to DFT's, to 45% of their starting temperature, and then to 300 K in a few ps. VASP, in r²SCAN at one k-point, without spin, then relaxed each glass's atoms and volume at 0 K. So fast a quench leaves more disorder than a real glass has, and the composition may really crystallise or unmix.", "cell": "Number 3 of 6. One cell's values scatter about the glass's.", "atoms_in_the_cell": {"Nb": 46, "Zr": 54}, "structure": {"method": "A learned potential's quench, relaxed in r²SCAN by VASP.", "cubic_cell_side_angstrom": 12.797, "positions_angstrom": {"Nb": [[6.49, 2.72, 12.01], [2.37, 6.57, 12.08], [0.97, 7.5, 9.34], [0.9, 9.2, 7.0], [6.88, 2.6, 5.22], [5.91, 12.61, 6.1], [5.77, 10.71, 4.11], [8.16, 7.87, 0.77], [8.71, 1.68, 9.45], [2.99, 11.09, 3.21], [0.0, 5.44, 11.33], [0.6, 10.75, 4.9], [5.1, 10.48, 8.82], [11.36, 0.25, 5.25], [11.27, 7.77, 7.59], [8.12, 7.04, 10.94], [11.13, 2.38, 7.47], [6.75, 6.09, 2.43], [10.55, 6.62, 12.7], [5.29, 4.47, 4.24], [1.24, 2.97, 11.0], [2.46, 0.95, 2.09], [0.78, 6.43, 6.56], [8.69, 3.68, 7.33], [11.88, 4.95, 8.61], [0.13, 1.35, 0.31], [10.53, 10.76, 3.6], [6.3, 9.6, 6.66], [10.75, 8.88, 1.58], [7.45, 12.0, 8.33], [1.84, 11.54, 0.42], [0.66, 12.1, 7.52], [8.71, 1.06, 6.42], [3.85, 2.45, 6.44], [8.1, 4.9, 0.2], [1.03, 1.95, 8.32], [10.9, 5.37, 6.02], [6.34, 7.81, 8.84], [3.78, 11.34, 11.21], [2.15, 10.31, 9.12], [10.97, 7.36, 10.17], [6.88, 0.81, 0.91], [9.86, 9.37, 11.76], [8.58, 11.17, 5.89], [12.74, 2.44, 3.14], [11.07, 10.34, 6.54]], "Zr": [[9.9, 4.39, 10.67], [3.59, 7.99, 7.51], [2.72, 3.28, 3.8], [11.55, 11.51, 0.06], [3.59, 0.15, 8.52], [1.64, 3.85, 0.96], [3.17, 5.44, 5.87], [5.7, 8.79, 1.89], [11.24, 3.79, 0.8], [9.13, 1.79, 12.37], [10.18, 3.0, 4.52], [10.55, 12.46, 8.29], [1.95, 4.77, 8.74], [8.85, 6.26, 8.27], [8.85, 9.46, 8.83], [9.09, 11.89, 10.94], [3.15, 9.02, 0.93], [8.35, 10.96, 1.12], [10.34, 0.86, 2.14], [6.16, 0.13, 10.8], [3.89, 4.25, 11.83], [6.27, 1.92, 8.03], [11.83, 8.07, 4.6], [8.11, 5.37, 4.97], [8.19, 8.87, 3.51], [8.03, 3.13, 2.4], [11.46, 1.69, 10.53], [8.92, 8.13, 6.02], [0.27, 6.56, 1.34], [3.58, 6.11, 2.28], [0.09, 12.35, 2.71], [6.57, 9.77, 11.51], [1.05, 12.69, 10.57], [4.06, 2.83, 9.46], [5.52, 7.5, 4.86], [9.97, 6.01, 2.75], [11.95, 10.17, 9.54], [4.88, 0.95, 3.64], [1.89, 0.66, 5.12], [4.39, 6.02, 9.64], [0.58, 9.41, 2.27], [4.92, 11.71, 1.15], [3.62, 8.59, 10.74], [2.44, 8.27, 4.41], [3.56, 1.3, 12.25], [0.4, 8.86, 11.94], [5.87, 5.05, 7.16], [3.42, 10.87, 6.2], [5.58, 6.66, 12.44], [6.94, 4.45, 9.95], [5.08, 3.39, 1.62], [0.59, 3.41, 6.03], [7.96, 0.07, 3.63], [0.34, 5.36, 3.83]]}}, "density": {"method": "The volume that VASP's r²SCAN gave after the learned potential's quench.", "known_error": "Against 31 measured amorphous metals it was 3% high on average, and its root-mean-square error in a change was 9%.", "g_per_cm3": 7.29}, "resistivity": {"method": "Calculated by the Kubo–Greenwood formula, in r²SCAN without spin, by our plane-wave PAW DFT code, at 500 eV on a shifted 3×3×3 mesh. The formula's delta function is broadened to a half-width of 0.1 eV at 1/e of its height. The conductivity is averaged over the axes. The structure is VASP's relaxed one, with no thermal motion, so the temperature enters only by the Fermi function. Spin–orbit coupling, localisation beyond the cell, and a real sample's impurities, voids and surfaces are left out.", "known_error": "It narrowly missed our bar on 93 measured amorphous metals with under 40% of Mn, Fe and Co. It was about 10% low on average, and the root-mean-square error of the logarithm was 26% (32% among films), against 53% for one constant. By a split made afterwards, the 71 that are based on transition metals give 21% against 28%, with 83% of clearly different pairs in the right order, where our bar is 85%. All ten that measure over 300 µΩ cm came out at 0.4 to 0.7 of that. Only one of the 93 held nitrogen, and none was a boride or phosphide of an early transition metal.", "cautions": ["Some of these results are doubtful; see the notes after them."], "at_300_k_microohm_cm": 132.0, "at_other_broadenings_microohm_cm": {"0.05 eV": 137.0, "0.2 eV": 128.0, "0.4 eV": 123.0}, "notes_on_the_results": {"cautions": ["In this cell, Bragg reflections are stronger than in most of our glasses, and such partial order can lower the resistivity.", "In this cell, the program found no broadening at which the conductivity is level at 300 K.", "Among the checked alloys that were calculated at 100 to 200 µΩ cm, one constant did as well as this method (22%), so a small difference from another such alloy may not be real."]}}, "density_of_states": {"method": "Our sums over the same levels, in r²SCAN without spin, by our plane-wave PAW DFT code, each broadened by exp(−x²/s²) with s = 0.15 eV, and counting both spins.", "known_error": "It wasn't checked against measurements. A measured Sommerfeld coefficient is larger than the bare one, by the electrons' coupling to vibrations and spins.", "at_the_fermi_level_per_ev_and_atom": 1.1}, "run_times": ["r²SCAN ground state and Kubo–Greenwood sums in our DFT code (100 atoms): 414 s on 16 vCPUs (AMD EPYC)."]}